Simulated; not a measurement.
{"formula": "HfZr2AuN", "space_group": "P4/mmm", "property": "relaxed structure and formation energy", "method": {"name": "r²SCAN", "program": "our DFT code", "known_error": "On compounds other than oxides and halides in our tests, it missed measured formation enthalpies by 0.06 eV per atom and volumes by 1.6% on average. Its competing phases and elements may have used any of our builds. Put on one zero, their energies agreed within 0.13 meV per atom in nine of ten, but about one magnetic run in fifty ended in another state."}, "notes": ["A learned potential took the relaxation's first steps, and DFT finished it. No distortion of lower symmetry was looked for, except any that an order of spins or orbitals brings, so the crystal may be unstable against one.", "The values with spin–orbit coupling rest on a further run, with no atom moved. All the others leave it out. In our tests on six compounds, our DFT code and VASP differed by 0.01 eV per atom on average in the coupling's effect on the formation energy.", "The hull is built from a list of measured and predicted phases of these elements, in the same method. Most of those were relaxed by a learned potential and then loosely by DFT, which in a few left the potential's cell as it was.", "In our tests the cohesive energies of 22 transition metals missed by 0.4 eV per atom on average, and a compound carries its elements' errors in proportion.", "The states at the Fermi level are averaged over about 0.1 eV.", "The formation energy is relative to hcp Hf, ω-Zr (lower in r²SCAN than its usual form), fcc Au and N₂ molecules.", "Our list of phases has no other structure of this formula, so none was compared."], "structure": {"cell": {"a": 4.445, "c": 4.389}, "sites": [["Hf", "1a", 0, 0, 0], ["Zr", "2e", 0, 0.5, 0.5], ["Au", "1c", 0.5, 0.5, 0], ["N", "1b", 0, 0, 0.5]], "relaxed_in": "r²SCAN", "before_relaxation": {"source": "a calculated one from the Alexandria database", "space_group": "P4/mmm", "cell": {"a": 4.479, "c": 4.403}, "sites": [["Hf", "1a", 0, 0, 0], ["Zr", "2e", 0, 0.5, 0.5], ["Au", "1c", 0.5, 0.5, 0], ["N", "1b", 0, 0, 0.5]]}}, "values": {"formation_energy_eV_per_atom": -1.05, "energy_above_hull_meV_per_atom": 91, "cohesive_energy_eV_per_atom": 6.24, "band_gap_eV": 0.0, "states_at_fermi_level_per_eV_per_atom": 0.53, "unenhanced_sommerfeld_coefficient_mJ_per_K2_per_mol_of_atoms": 1.25, "density_g_per_cm3": 10.95, "volume_Å3_per_atom": 17.34, "magnetic_order": "none", "formation_energy_with_spin_orbit_eV_per_atom": -1.067, "band_gap_with_spin_orbit_eV": 0.0, "states_at_fermi_level_with_spin_orbit_per_eV_per_atom": 0.55, "dimensions_of_bonding": 3, "is_polar": false, "nearest_neighbours_Å": {"Hf–N": 2.19, "Zr–N": 2.22, "Zr–Au": 3.12}, "neighbours": {"Hf": "2 N at 2.19 Å (180° apart), 8 Zr at 3.12 Å and 4 Au at 3.14 Å", "Zr": "2 N at 2.22 Å (180° apart), 4 Hf at 3.12 Å, 4 Au at 3.12 Å and 4 Zr at 3.14 Å", "Au": "8 Zr at 3.12 Å and 4 Hf at 3.14 Å [cuboctahedron]", "N": "2 Hf at 2.19 Å and 4 Zr at 2.22 Å [NHf₂Zr₄ octahedron]"}, "lowest_mixture_of_other_formulas": [{"formula": "Zr3AuN", "space_group": "Cmcm", "share_of_atoms": 0.667, "formation_energy_eV_per_atom": -1.151, "structure_is_from": "Alexandria"}, {"formula": "Hf3AuN", "space_group": "Cmcm", "share_of_atoms": 0.333, "formation_energy_eV_per_atom": -1.121, "structure_is_from": "OQMD"}], "energy_above_that_mixture_meV_per_atom": 91}, "notes_on_the_results": {"notes": ["No lower state came from starting with parallel or opposed spins."]}, "run_times": {"relaxation_and_ground_state": ["The learned potential PET-MAD, first guess at the structure, which DFT may not use (5 atoms): 10 s on 4 vCPUs (Intel Xeon).", "Our DFT code, r²SCAN single point, 13 runs: from 4 s (5 atoms, 392 k-points, light settings) to 18 s (10 atoms, 180 k-points, spin-polarised, light settings) on 4 vCPUs, summing to 2.3 min.", "Our DFT code, r²SCAN relaxation (5 atoms, 432 k-points, 5 steps): 22 s on 4 vCPUs (Intel Xeon).", "Our DFT code, r²SCAN single point with band energies (5 atoms, 490 k-points, bands at 249 k-points): 17 s on 4 vCPUs (Intel Xeon).", "Our DFT code, r²SCAN single point with density of states (5 atoms, 250 k-points, 2,000-point k-mesh for the density of states): 17 s on 4 vCPUs (Intel Xeon).", "Our DFT code, r²SCAN+SOC single point with density of states (5 atoms, 250 k-points, 2,000-point k-mesh for the density of states): 19 s on 16 vCPUs (AMD EPYC).", "Together these used 19 vCPU-minutes."]}}